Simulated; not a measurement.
{"formula": "SrAu2Ga", "space_group": "Pnma", "property": "Bader charges", "method": {"name": "r²SCAN, with Bader's analysis of the density", "program": "our DFT code", "known_error": "In our tests on over 100 crystals, our DFT code's and VASP's mean charges of an element differed by 0.01 e in the median, and by about 0.3 e at most, in perchlorates, where our DFT code's match a calculation with all the electrons."}, "notes": ["A Bader charge is not an oxidation state: in a salt it's usually smaller, and in an alloy it also counts how the atoms share the space.", "Our own script averages the atoms' charges, and gives any maximum of the density on a bond between two like atoms of a non-metal or metalloid to those atoms.", "Electrons between the atoms, as in an electride, count as an atom's unless the density has a maximum there.", "The values leave out spin–orbit coupling."], "caution": "The crystal's structure or ground state is in some doubt; see the notes after the results.", "structure": {"cell": {"a": 7.959, "b": 7.157, "c": 6.225}, "sites": [["Sr", "4c", 0.0222, 0.25, 0.1492], ["Au", "8d", 0.1807, 0.0538, 0.5796], ["Ga", "4c", 0.3664, 0.25, 0.8567]], "relaxed_in": "r²SCAN", "starting_structure": "a calculated one from the Alexandria database"}, "values": {"mean_charges_e": {"Sr": 1.43, "Au": -0.88, "Ga": 0.33}, "mean_basin_volumes_Å3": {"Sr": 18.5, "Au": 26.8, "Ga": 16.6}}, "ground_state": {"method": "r²SCAN", "program": "our DFT code", "energy_above_hull_meV_per_atom": 30, "magnetic_order": "none"}, "notes_on_the_results": {"notes": ["The remaining notes are on the crystal's structure and ground state.", "Learned potentials relaxed some other structures of this formula and put them higher, and DFT didn't calculate them, so one may still be lower."]}, "run_times": {"this_property": ["Our DFT code, r²SCAN single point with Bader charges (16 atoms, 280 k-points): 21 s on 16 vCPUs (AMD EPYC)."]}}